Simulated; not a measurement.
{"formula": "GaMo4Te4Se4", "space_group": "F-43m", "property": "lattice thermal conductivity", "of": {"temperature_K": 300}, "method": {"name": "harmonic phonons by finite displacements in r²SCAN", "program": "Our DFT code for the forces and phonopy 4.13 for the interpolation, with our own scripts for the force constants and sums", "known_error": "In our tests of r²SCAN, 11 of 136 crystals with a measured structure had an imaginary mode, and in 7 crystals whose lowest mode was at 20i to 73i cm⁻¹, VASP's lay within 9 cm⁻¹ of it."}, "notes": ["Those differ slightly, which adds to the error of any difference between the runs, and can by itself fail a check.", "Its magnetic state has less symmetry than its space group, as has any distortion that comes with it, which can split modes, and where it makes two kinds of one named point, the softer is listed.", "The values leave out spin–orbit coupling.", "The remaining notes are on the crystal's structure and ground state.", "r²SCAN can choose the wrong magnetic order, or give one to a crystal that really has none."], "caution": "Some of these results are doubtful; see the notes after them.", "values": {"conductivity_W_per_m_K": null}, "structure": {"cell": {"a": 10.74}, "sites": [["Ga", "4a", 0, 0, 0], ["Mo", "16e", 0.405, 0.405, 0.405], ["Te", "16e", 0.1372, 0.1372, 0.1372], ["Se", "16e", 0.6304, 0.6304, 0.6304]], "relaxed_in": "r²SCAN", "starting_structure": "a calculated one from the Materials Project"}, "ground_state": {"method": "r²SCAN", "program": "our DFT code", "energy_above_hull_meV_per_atom": 0, "magnetic_order": "ferromagnetic", "kind_of_order_is_decided_in_this_method": false}, "notes_on_the_results": {"notes": ["No conductivity was calculated, since the Boltzmann equation needs every phonon to be real.", "There are imaginary modes at 5 of the 5 wavevectors that were calculated. The lowest calculated mode is 126i cm⁻¹ at X. It has 60% of its kinetic energy on Mo and 37% on Se. So the crystal would distort at 0 K, unless zero-point motion prevents it. Heat can make such a structure stable, which harmonic phonons can't show.", "The remaining notes are on the crystal's structure and ground state.", "The magnetic order is undecided, since the lowest states are too close to rank with confidence.", "A distortion to a lower symmetry strains the crystal by up to 0.9% and shifts atoms by up to 0.05 Å, which is averaged out in the structure that is given.", "In r²SCAN, a gap as narrow as this crystal's is often half the real one, or less."]}, "run_times": {"this_property": ["Our DFT code, r²SCAN single point, 106 runs (spin-polarised): from 40 s (13 atoms, 6×6×6 k-mesh) to 4.8 min (26 atoms, 108 k-points) on 16 vCPUs, summing to 4.8 h.", "Our DFT code, PBEsol+U single point, 3 runs (13 atoms, spin-polarised): from 25 s (16 k-points, light settings) to 35 s (3×3×3 k-mesh) on 4 vCPUs (AMD EPYC), summing to 85 s.", "Our DFT code, PBEsol+U search for the lowest filling of the orbitals, 2 runs (13 atoms, 2×2×2 k-mesh, spin-polarised, light settings): 13 s to 6.4 min each on 4 vCPUs (AMD EPYC).", "Our DFT code, PBEsol+U single point, 5 runs (13 atoms, spin-polarised): from 10 s (16 k-points, light settings) to 14 s (3×3×3 k-mesh) on 4 vCPUs (AMD EPYC), summing to 60 s.", "Our DFT code, PBEsol+U single point (13 atoms, 300 k-points, spin-polarised): 32 s on 16 vCPUs (AMD EPYC).", "Our DFT code, PBEsol+U relaxation, 2 runs (13 atoms, spin-polarised): 30 s (4×4×4 k-mesh, 9 steps) and 34 s (5×5×5 k-mesh, 6 steps) on 16 vCPUs (AMD EPYC).", "Our DFT code, PBEsol+U single point with band energies, 2 runs (13 atoms, 300 k-points, spin-polarised): 34 s (bands at 4 k-points) and 84 s (bands at 153 k-points) on 16 vCPUs (AMD EPYC).", "phonopy, phonon spectrum and thermal properties from given force constants (13 atoms): 2 s on 4 vCPUs (Intel Xeon).", "phonopy, phonon density of states from given force constants (13 atoms): 1 s on 4 vCPUs (Intel Xeon).", "Together these used 79 vCPU-hours."]}}